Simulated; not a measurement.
{"formula": "C6H16N2S4W", "space_group": "P-1", "property": "Bader charges", "method": {"name": "r²SCAN+rVV10, with Bader's analysis of the density", "program": "our DFT code", "known_error": "In our tests on over 100 crystals, our DFT code's and VASP's mean charges of an element differed by 0.01 e in the median, and by about 0.3 e at most, in perchlorates, where our DFT code's match a calculation with all the electrons."}, "notes": ["Sites are numbered by element in the order of the structure's list, and are given only where an element's atoms differ by 0.05 e or more.", "A Bader charge is not an oxidation state: in a salt it's usually smaller, and in an alloy it also counts how the atoms share the space.", "Our own script averages the atoms' charges, and gives any maximum of the density on a bond between two like atoms of a non-metal or metalloid to those atoms.", "The values leave out spin–orbit coupling.", "The remaining notes are on the crystal's structure and ground state.", "In a crystal of molecules, the gap in r²SCAN+rVV10 was typically 35 to 45% narrower than by G₀W₀ in our tests."], "values": {"mean_charges_e": {"N": -1.12, "H": 0.2, "W": 1.83, "C": 0.1, "S": -0.84}, "charges_of_unlike_sites_e": {"H1": 0.47, "H2": 0.04, "H3": 0.47, "H4": 0.02, "H5": 0.47, "H6": 0.05, "H7": 0.04, "H8": 0.02, "H9": 0.47, "H10": 0.47, "H11": 0.01, "H12": 0.03, "H13": 0.47, "H14": 0.03, "H15": 0.06, "H16": 0.04, "C1": 0.0, "C2": 0.29, "C3": -0.01, "C4": 0.0, "C5": 0.31, "C6": 0.01}, "mean_basin_volumes_Å3": {"N": 12.2, "H": 5.2, "W": 15.3, "C": 7.8, "S": 34.4}}, "structure": {"cell": {"a": 6.966, "b": 9.64, "c": 10.409, "alpha": 109, "beta": 91.93, "gamma": 106.44}, "sites": [["N", "2i", 0.1682, 0.2582, 0.003], ["N", "2i", 0.3055, 0.6813, 0.4477], ["H", "2i", 0.0903, 0.2799, 0.0864], ["H", "2i", 0.1041, 0.1036, 0.2053], ["H", "2i", 0.1273, 0.3087, 0.9375], ["H", "2i", 0.1493, 0.927, 0.1781], ["H", "2i", 0.1711, 0.6757, 0.3975], ["H", "2i", 0.2167, 0.0881, 0.839], ["H", "2i", 0.2248, 0.9047, 0.9449], ["H", "2i", 0.2299, 0.945, 0.5683], ["H", "2i", 0.3196, 0.3136, 0.039], ["H", "2i", 0.2721, 0.6512, 0.5325], ["H", "2i", 0.3234, 0.878, 0.3194], ["H", "2i", 0.3733, 0.0857, 0.0595], ["H", "2i", 0.3607, 0.598, 0.3848], ["H", "2i", 0.3775, 0.9152, 0.6921], ["H", "2i", 0.4024, 0.1699, 0.4754], ["H", "2i", 0.4723, 0.1954, 0.717], ["W", "2i", 0.2481, 0.542, 0.7779], ["C", "2i", 0.0912, 0.9923, 0.1267], ["C", "2i", 0.1328, 0.0893, 0.9258], ["C", "2i", 0.2177, 0.0159, 0.014], ["C", "2i", 0.3839, 0.9505, 0.6021], ["C", "2i", 0.4541, 0.839, 0.4878], ["C", "2i", 0.4739, 0.8858, 0.3617], ["S", "2i", 0.0409, 0.6449, 0.7079], ["S", "2i", 0.1132, 0.2888, 0.6966], ["S", "2i", 0.3058, 0.6291, 1.0022], ["S", "2i", 0.4686, 0.3883, 0.3035]], "relaxed_in": "r²SCAN+rVV10", "starting_structure": "a measured one from the Crystallography Open Database"}, "ground_state": {"method": "r²SCAN+rVV10", "program": "our DFT code", "energy_above_hull_meV_per_atom": 43, "magnetic_order": "none"}, "notes_on_the_results": {"notes": ["The basins leave out 2% of the cell, where the density is under 0.001 electrons per bohr³."]}, "run_times": {"this_property": ["Our DFT code, r²SCAN+rVV10 single point with Bader charges (58 atoms, 72 k-points): 49 s on 16 vCPUs (AMD EPYC)."]}}